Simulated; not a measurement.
{"case": "Sc in place of Ti at the interface of TiSi(111) on Si(001)", "method": "The results below are calculated by density functional theory, and not measured. Each follows the name of its functional. The learned potential PET-MAD relaxed 253 starting structures. From its lowest, undistorted sites and displacements of the best, r²SCAN in our DFT code (PAW, 500 eV, Gaussian smearing of 0.1 eV) relaxed 20 to 0.02 eV/Å on a shifted 3×2 k-mesh, and gave the listed sites' values on 6×4. The slab has a dipole correction. Its two ends are held, at the distance that PET-MAD's relaxation or else the clean cell gave, unless r²SCAN's stress across it was over 0.3 GPa and so reset that. HSE06, also in our DFT code, ran on the whole cell at r²SCAN's structures. Its value is its difference from r²SCAN on 3×2, added to r²SCAN's. Taking that on 2×1 instead moves the energies and shifts that are given by up to 0.01 eV. For 2 of HSE06's sites our DFT code warned that a state with a gap or unpaired electrons might lie lower, which wasn't pursued. Band edges are the bulk crystal's in the same functional, placed in the cell by the potential at its atoms. For the lower density, only each region's lowest site, and any undistorted rival of a distorted one, were relaxed again by r²SCAN in a wider cell, with spin where they had it and values on 2×3. The meshes leave a change of under about 0.03 eV between the densities unresolved. A site has spin only where a moment is given. Nothing has spin–orbit coupling.", "check_against_measurements": "This method failed its check against measurements: r²SCAN missed 14 segregation and partition energies at silicides and germanides by 0.46 eV (root mean square), against 0.28 eV for guessing zero, though nearly all of those rest on one study each and about half weren't at equilibrium. Its shifts at the lowest site missed 22 measured changes in the effective barrier, mostly at unknown densities of dopant, by 0.26 eV, against 0.29 eV for guessing no change, and had the right sign for only 11 of the 15 that were 0.1 eV or more. No measurement tested the segregation energy from the semiconductor's interior, which site is lowest, the barriers themselves, or any value in HSE06 or at the lower density.", "numerical_checks": "In 24 cases at contacts, r²SCAN single points in VASP came within 0.08 eV of our DFT code's for one segregation energy each and any shift, and a finer k-mesh moved those by up to 0.04 eV. A longer search found no lower site for that energy but for a form of Se in Si that only a dense sheet can take. A slab thinner by a fifth moved four dopants' energies at one contact by up to 0.07 eV from the semiconductor's interior and 0.13 eV from the metal's.", "limits": "This is one ordered interface at 0 K, with one dopant atom in each cell. It has no steps, dislocations, vacancies, clusters or second phases, which can dominate a real sample, and nothing tests whether so much of the dopant would dissolve.", "interface": "Calculated figures here are r²SCAN's, unless another method is named. TiSi (FeB type, space group Pnma, with a = 6.51, b = 3.63 and c = 4.99 Å before straining) is laid with its (111) face on Si(001), and its [1 0 −1] direction along the semiconductor's [1 0 0]. The semiconductor has r²SCAN's own lattice, and the contact is strained to fit it, by −0.3% along that direction and +1.3% across it, with a shear strain of 2.8%. This orientation was picked because it fits a small cell, and needn't be the one in which a real film grows. The Si ends in a plane of 6 Si, with 1 bond between those atoms. The next plane has 3 Si, and the one over it 4 Ti and 2 Si. The bonds from the semiconductor to the contact, up to 1.2 times the sum of the covalent radii, are 14 Si–Ti of 2.57 to 3.15 Å and 7 Si–Si of 2.34 to 2.54 Å. The slab has 29 Å of the semiconductor under 16 Å of the contact. The contact's far face is held on the strained crystal's sites, and is bare. Hydrogen closes every bond of the semiconductor's far face. The learned potential PET-MAD searched over where each crystal ends and how the two lie, with single atoms of Ti and Si added or removed, and r²SCAN relaxed 10 of its lowest structures. The lowest of those was taken. Short anneals with that potential then found no lower arrangement of the same atoms. The search may have missed a lower structure, and kept only abrupt ones, so any mixing or further reaction of the two crystals is left out. The structure wasn't compared with a measured one.", "definitions": "The segregation energy is that of the cell with Sc on the lowest site found at the interface, less that with it on the lowest found in one side's interior, both in place of Ti. It is negative where the dopant prefers the interface, which reaches from about 3.9 Å under the boundary to 3.5 Å over it. The boundary is the height at which Si, below, meets TiSi. The energies in sites count from that lowest site at the interface. Every cell is neutral and has one dopant, so in an interior too the dopants form a sheet. Its carriers can pass to the other side, 1 to 2 nm away, so that reference isn't a bulk crystal's at a set Fermi level. The shift is the doped cell's barrier for electrons less the clean cell's, from the electrostatic potential at the deep atoms of each side, so that it includes any band bending in the first 1 to 2 nm. The barrier for holes changes by as much the other way. A barrier lies between the Fermi level and a band edge of bulk Si, and is negative where the Fermi level is in that band. Sc was also tried in place of Si or as an interstitial, with DFT only where the potential put that near the lowest. Sites that replace different atoms are compared at the chemical potentials that the crystals Si and TiSi set.", "dopant_density_in_1e14_per_cm2": 1.12, "segregation_energy_eV": {"from the interior of TiSi": {"r2SCAN": -0.7, "HSE06": -0.74}}, "electron_barrier_shift_eV": {"r2SCAN": 0.01, "HSE06": 0.02}, "lowest_site_at_the_interface": {"relaxed_in": "r2SCAN", "place": "the second atomic layer of TiSi", "sort": "in place of Ti", "height_over_the_boundary_A": 1.0, "neighbours": "8 Si at 2.67 to 2.93 Å and 6 Ti at 3.14 to 3.73 Å", "replaces_atom": 149}, "barriers_eV": {"r2SCAN": {"clean": {"for electrons": 0.38, "for holes": 0.4}, "doped": {"for electrons": 0.39, "for holes": 0.39}}, "HSE06": {"clean": {"for electrons": 0.52, "for holes": 0.63}, "doped": {"for electrons": 0.54, "for holes": 0.61}}}, "at_a_lower_density_in_r2SCAN": {"dopant_density_in_1e14_per_cm2": 0.56, "segregation_energy_eV": {"from the interior of TiSi": -0.69}, "electron_barrier_shift_eV": 0.01, "neighbours_at_the_interface": "8 Si at 2.67 to 2.93 Å and 6 Ti at 3.14 to 3.72 Å"}, "over_all_sorts_of_site_in_r2SCAN": {"lowest_sort": {"at the interface": "in place of Ti", "inside Si": "as an interstitial", "inside TiSi": "in place of Ti"}, "segregation_energy_eV": {"from the interior of Si": -3.7, "from the interior of TiSi": -0.7}, "electron_barrier_shift_eV": 0.01}, "sites": [{"relaxed_in": "r2SCAN", "place": "the interior of Si", "sort": "as an interstitial", "height_over_the_boundary_A": -14.1, "neighbours": "10 Si at 2.51 to 2.83 Å", "moment_muB": {"r2SCAN": 1.4}, "counts_as_the_interface": false, "energy_eV": {"r2SCAN": 3.7}, "raises_the_upper_ends_levels_against_the_lowers_by_eV": {"r2SCAN": 0.33}}, {"relaxed_in": "r2SCAN", "place": "the second atomic layer of TiSi", "sort": "in place of Ti", "height_over_the_boundary_A": 1.0, "neighbours": "8 Si at 2.67 to 2.93 Å and 6 Ti at 3.14 to 3.73 Å", "replaces_atom": 149, "counts_as_the_interface": true, "energy_eV": {"r2SCAN": 0.0, "HSE06": 0.0}, "electron_barrier_shift_eV": {"r2SCAN": 0.01, "HSE06": 0.02}}, {"relaxed_in": "r2SCAN", "place": "the second atomic layer of TiSi", "sort": "in place of Ti", "height_over_the_boundary_A": 1.1, "neighbours": "8 Si at 2.64 to 3.73 Å and 6 Ti at 3.19 to 3.74 Å", "replaces_atom": 163, "largest_move_of_another_atom_A": 0.7, "counts_as_the_interface": true, "energy_eV": {"r2SCAN": 0.55}, "electron_barrier_shift_eV": {"r2SCAN": -0.09}}, {"relaxed_in": "r2SCAN", "place": "the second atomic layer of TiSi", "sort": "in place of Ti", "height_over_the_boundary_A": 1.4, "neighbours": "8 Si at 2.64 to 3.08 Å and 7 Ti at 3.15 to 3.70 Å", "replaces_atom": 162, "counts_as_the_interface": true, "energy_eV": {"r2SCAN": 0.38}, "electron_barrier_shift_eV": {"r2SCAN": 0.0}}, {"relaxed_in": "r2SCAN", "place": "the third atomic layer of TiSi", "sort": "in place of Ti", "height_over_the_boundary_A": 2.2, "neighbours": "7 Si at 2.59 to 2.99 Å and 8 Ti at 3.05 to 3.70 Å", "replaces_atom": 161, "counts_as_the_interface": true, "energy_eV": {"r2SCAN": 0.54}, "electron_barrier_shift_eV": {"r2SCAN": 0.0}}, {"relaxed_in": "r2SCAN", "place": "the interior of TiSi", "sort": "in place of Ti", "height_over_the_boundary_A": 7.6, "neighbours": "7 Si at 2.59 to 2.85 Å and 10 Ti at 3.13 to 3.63 Å", "replaces_atom": 178, "counts_as_the_interface": false, "energy_eV": {"r2SCAN": 0.7, "HSE06": 0.74}}, {"relaxed_in": "r2SCAN", "place": "the interior of TiSi", "sort": "in place of Ti", "height_over_the_boundary_A": 9.2, "neighbours": "7 Si at 2.59 to 2.83 Å and 10 Ti at 3.15 to 3.65 Å", "replaces_atom": 188, "counts_as_the_interface": false, "energy_eV": {"r2SCAN": 0.74}}], "change_in_an_electrons_potential_energy": {"about": "In r²SCAN, with the dopant on that lowest site: the median over the other atoms in slices of 4 Å, against the deep atoms of Si.", "height_over_the_boundary_A": [-29, -26, -22, -18, -14, -10, -6, -2, 2, 6, 10, 14, 16], "eV": [0.0, 0.0, 0.0, 0.0, 0.0, 0.0, 0.0, 0.0, 0.02, -0.01, -0.01, -0.01, -0.01]}, "structures": {"about": "Cartesian positions in Å, both relaxed in r²SCAN. The doped one has the lowest site at the interface, and began from PET-MAD's relaxed structure. Atoms count from 1.", "cell": [[-7.6993, 0.0, 0.0], [-3.8496, -11.5489, 0.0], [0.0, 0.0, 59.9851]], "boundary_z": 36.85, "held_atoms": [1, 2, 9, 10, 17, 18, 25, 26, 33, 34, 41, 42, 49, 50, 51, 52, 53, 54, 55, 56, 57, 58, 59, 60, 201, 202, 203, 204, 205, 206, 208, 209, 235, 236, 237, 238, 239, 240, 242, 243], "clean": ["Si -3.858 -9.931 7.873", "Si -5.783 -1.884 9.159", "Si -9.633 -11.512 10.518", "Si -3.859 -3.852 11.878", "Si -3.859 -1.927 13.238", "Si -1.934 -5.774 14.599", "Si -1.934 -3.849 15.960", "Si -7.708 -7.699 17.322", "Si -3.858 -6.081 7.873", "Si -9.633 -9.583 9.159", "Si -9.633 -7.663 10.518", "Si -3.859 -0.001 11.878", "Si -7.708 -9.625 13.238", "Si -1.934 -1.924 14.599", "Si -5.784 -11.548 15.958", "Si -7.708 -3.849 17.321", "Si -7.708 -9.932 7.874", "Si -1.934 -1.884 9.160", "Si -5.783 -11.512 10.518", "Si -7.708 -3.851 11.878", "Si -7.708 -1.927 13.238", "Si -5.784 -5.774 14.599", "Si -5.784 -3.849 15.959", "Si -3.859 -7.699 17.322", "Si -7.708 -6.081 7.873", "Si -5.783 -9.584 9.159", "Si -5.783 -7.663 10.518", "Si -0.009 -0.001 11.878", "Si -3.859 -9.625 13.238", "Si -5.783 -1.924 14.598", "Si -9.633 -11.548 15.958", "Si -3.859 -3.849 17.321", "Si -7.708 -2.232 7.874", "Si -5.783 -5.734 9.159", "Si -5.783 -3.814 10.518", "Si -3.859 -7.701 11.877", "Si -3.859 -5.776 13.238", "Si -9.633 -9.622 14.599", "Si -9.633 -7.698 15.961", "Si -7.709 -11.548 17.319", "Si -3.858 -2.232 7.874", "Si -1.933 -5.734 9.159", "Si -1.934 -3.813 10.518", "Si -7.708 -7.701 11.877", "Si -7.708 -5.776 13.238", "Si -5.784 -9.622 14.599", "Si -5.784 -7.698 15.960", "Si -3.859 -11.548 17.318", "H -3.858 -11.405 7.670", "H -3.859 -9.365 6.500", "H -3.858 -5.515 6.500", "H -3.858 -7.554 7.671", "H -7.708 -9.365 6.501", "H -7.708 -11.405 7.671", "H -7.708 -7.554 7.670", "H -7.708 -5.514 6.500", "H -7.708 -3.705 7.672", "H -7.708 -1.666 6.501", "H -3.858 -1.666 6.501", "H -3.858 -3.705 7.672", "Si -7.708 -5.774 18.683", "Si -5.784 -9.627 20.043", "Si -5.783 -7.702 21.402", "Si -0.009 -0.003 22.768", "Si -3.858 -9.627 24.128", "Si -5.785 -1.927 25.503", "Si -5.781 -0.001 26.867", "Si -3.852 -3.879 28.206", "Si -7.708 -1.923 18.679", "Si -5.783 -5.774 20.045", "Si -5.784 -3.845 21.402", "Si -3.859 -7.702 22.764", "Si -3.860 -5.769 24.112", "Si -9.632 -9.630 25.491", "Si -9.638 -7.693 26.830", "Si -7.702 -11.546 28.231", "Si -3.859 -5.773 18.683", "Si -9.634 -9.626 20.043", "Si -9.633 -7.701 21.402", "Si -3.860 -0.003 22.767", "Si -7.709 -9.627 24.127", "Si -1.935 -1.923 25.498", "Si -5.781 -11.544 26.862", "Si -7.721 -3.861 28.213", "Si -3.859 -1.923 18.679", "Si -1.934 -5.773 20.044", "Si -1.934 -3.844 21.401", "Si -7.708 -7.703 22.762", "Si -7.708 -5.773 24.112", "Si -5.784 -9.626 25.488", "Si -5.784 -7.685 26.825", "Si -3.857 -11.543 28.232", "Si -7.709 -9.625 18.682", "Si -1.934 -1.922 20.039", "Si -1.934 -0.002 21.406", "Si -7.709 -3.843 22.763", "Si -7.708 -1.925 24.136", "Si -5.784 -5.766 25.470", "Si -5.787 -3.861 26.856", "Si -3.865 -7.692 28.187", "Si -3.859 -9.625 18.681", "Si -5.784 -1.923 20.040", "Si -5.785 -0.001 21.405", "Si -3.859 -3.842 22.761", "Si -3.861 -1.923 24.135", "Si -1.934 -5.775 25.467", "Si -1.935 -3.863 26.839", "Si -7.708 -7.675 28.177", "Si -3.834 -1.960 29.558", "Si -1.946 -5.809 30.969", "Si -1.917 -3.900 32.336", "Si -7.688 -7.703 33.789", "Si -7.536 -5.810 35.227", "Si -4.627 -9.305 37.504", "Si -7.704 -9.576 29.544", "Si -1.930 -1.958 30.955", "Si -5.820 -11.521 32.233", "Si -7.665 -3.937 33.686", "Si -7.725 -1.875 34.763", "Si -5.546 -5.709 36.749", "Si -7.713 -1.939 29.573", "Si -5.799 -5.791 30.933", "Si -5.770 -3.879 32.291", "Si -3.909 -7.658 33.743", "Si -3.757 -5.735 35.166", "Si -9.731 -9.607 36.410", "Si -3.865 -9.591 29.568", "Si -5.763 -1.968 30.894", "Si -9.607 -11.525 32.125", "Si -3.862 -3.886 33.678", "Si -3.902 -1.893 34.922", "Si -1.785 -5.181 36.422", "Si -3.862 -5.800 29.585", "Si -9.621 -9.547 30.902", "Si -9.637 -7.700 32.403", "Si -7.779 -11.535 33.571", "Si -7.758 -9.695 35.081", "Si -1.911 -1.661 36.153", "Si -7.728 -5.784 29.582", "Si -5.798 -9.578 30.922", "Si -5.808 -7.680 32.344", "Si -11.512 -11.526 33.430", "Si -3.900 -9.708 34.920", "Si -5.879 -1.820 36.225", "Si -10.914 -11.506 37.156", "Ti -4.500 -7.218 38.788", "Ti -10.299 -9.972 39.094", "Ti -1.637 -0.213 38.438", "Ti -7.243 -9.142 38.001", "Si -5.168 -9.632 39.776", "Si -9.566 -7.716 37.968", "Si -8.085 -11.374 38.860", "Ti -6.217 -5.627 41.394", "Ti -4.461 -8.285 41.789", "Ti -7.342 -10.124 41.067", "Ti -9.154 -7.418 40.612", "Si -3.677 -6.067 40.881", "Si -6.653 -7.752 40.055", "Si -9.891 -9.631 41.631", "Ti -6.252 -1.584 38.875", "Ti -4.589 -4.208 39.148", "Ti -7.573 -6.041 38.372", "Ti -1.547 -3.304 38.162", "Si -7.106 -3.908 39.760", "Si -3.768 -2.017 38.203", "Si -6.699 -3.687 37.422", "Si -2.442 -5.573 38.844", "Ti -4.274 -11.388 41.417", "Ti -6.360 -2.520 41.804", "Ti -1.608 -4.359 41.050", "Ti -3.332 -1.653 40.736", "Si -5.553 -0.270 40.892", "Si -0.796 -1.966 40.119", "Si -4.127 -3.877 41.646", "Si -5.817 -10.706 36.060", "Si -7.009 -7.982 42.409", "Ti -8.041 -3.951 44.092", "Ti -6.277 -6.632 44.466", "Ti -9.178 -8.443 43.778", "Ti -3.259 -5.760 43.397", "Si -8.807 -6.306 45.092", "Si -5.502 -4.405 43.543", "Si -8.435 -6.089 42.733", "Si -4.030 -7.981 44.320", "Ti -2.165 -2.271 46.767", "Ti -8.088 -4.965 47.145", "Ti -3.293 -6.780 46.456", "Ti -5.072 -4.099 46.066", "Si -2.927 -4.641 47.770", "Si -7.316 -2.735 46.230", "Si -2.535 -4.412 45.436", "Si -5.842 -6.319 47.005", "Ti -3.985 -0.604 49.421", "Ti -2.210 -3.310 49.804", "Ti -5.107 -5.107 49.157", "Ti -6.876 -2.434 48.763", "Si -4.719 -2.963 50.497", "Si -1.430 -1.076 48.913", "Si -4.356 -2.752 48.125", "Si -7.660 -4.658 49.681", "Ti -9.635 -10.484 52.133", "Ti -4.007 -1.614 52.528", "Ti -6.910 -3.435 51.829", "Ti -0.989 -0.756 51.433", "Si -6.541 -1.296 53.156", "Si -7.087 -10.945 51.591", "Si -6.147 -1.068 50.814", "Si -1.759 -2.974 52.371", "Si -4.125 -10.956 53.485", "Si -1.207 -2.220 42.437", "Ti -6.129 -9.712 44.083", "Ti -0.489 -0.851 44.480", "Ti -3.399 -2.672 43.774", "Ti -9.024 -11.529 43.401", "Si -3.029 -0.530 45.101", "Si -3.569 -10.170 43.543", "Si -2.627 -0.305 42.766", "Si -5.946 -2.209 44.328", "Ti -7.948 -8.043 46.763", "Ti -6.158 -10.738 47.150", "Ti -5.216 -1.004 46.460", "Ti -10.848 -9.870 46.065", "Si -8.703 -10.412 47.772", "Si -5.394 -8.511 46.228", "Si -8.310 -10.184 45.439", "Si -7.762 -0.543 47.011", "Ti -9.760 -6.379 49.422", "Ti -7.983 -9.082 49.804", "Ti -10.882 -10.882 49.160", "Ti -4.953 -8.207 48.763", "Si -10.494 -8.737 50.497", "Si -7.205 -6.851 48.911", "Si -10.134 -8.525 48.124", "Si -5.734 -10.431 49.683", "Ti -3.860 -4.710 52.133", "Ti -9.781 -7.388 52.528", "Ti -4.986 -9.209 51.829", "Ti -6.764 -6.531 51.433", "Si -4.616 -7.071 53.156", "Si -9.012 -5.170 51.591", "Si -4.222 -6.841 50.812", "Si -7.533 -8.748 52.371", "Si -6.050 -5.181 53.485"], "doped": ["Si -3.858 -9.931 7.810", "Si -5.783 -1.884 9.096", "Si -9.632 -11.513 10.456", "Si -3.857 -3.854 11.817", "Si -3.856 -1.930 13.177", "Si -1.931 -5.778 14.540", "Si -1.930 -3.854 15.902", "Si -7.704 -7.706 17.265", "Si -3.858 -6.081 7.810", "Si -9.633 -9.583 9.096", "Si -9.631 -7.663 10.456", "Si -3.857 -0.004 11.817", "Si -7.705 -9.628 13.178", "Si -1.931 -1.929 14.539", "Si -5.779 -11.553 15.900", "Si -7.704 -3.856 17.264", "Si -7.708 -9.932 7.810", "Si -1.934 -1.884 9.096", "Si -5.782 -11.513 10.456", "Si -7.706 -3.854 11.817", "Si -7.705 -1.930 13.178", "Si -5.780 -5.778 14.540", "Si -5.779 -3.854 15.902", "Si -3.854 -7.706 17.265", "Si -7.708 -6.081 7.810", "Si -5.783 -9.583 9.096", "Si -5.782 -7.663 10.456", "Si -0.007 -0.004 11.817", "Si -3.856 -9.628 13.178", "Si -5.780 -1.929 14.539", "Si -9.629 -11.553 15.899", "Si -3.854 -3.856 17.264", "Si -7.708 -2.232 7.811", "Si -5.783 -5.734 9.095", "Si -5.782 -3.814 10.456", "Si -3.857 -7.703 11.816", "Si -3.856 -5.779 13.178", "Si -9.630 -9.627 14.539", "Si -9.629 -7.703 15.903", "Si -7.704 -11.555 17.261", "Si -3.858 -2.232 7.811", "Si -1.933 -5.733 9.095", "Si -1.932 -3.814 10.456", "Si -7.706 -7.703 11.816", "Si -7.705 -5.779 13.178", "Si -5.780 -9.627 14.539", "Si -5.779 -7.703 15.902", "Si -3.854 -11.555 17.261", "H -3.858 -11.404 7.607", "H -3.859 -9.365 6.437", "H -3.858 -5.515 6.437", "H -3.858 -7.554 7.607", "H -7.708 -9.365 6.437", "H -7.708 -11.405 7.608", "H -7.708 -7.554 7.606", "H -7.708 -5.514 6.437", "H -7.708 -3.705 7.609", "H -7.708 -1.666 6.438", "H -3.858 -1.666 6.437", "H -3.858 -3.705 7.609", "Si -7.703 -5.781 18.627", "Si -5.777 -9.637 19.987", "Si -5.776 -7.713 21.347", "Si -0.002 -0.014 22.715", "Si -3.849 -9.639 24.076", "Si -5.776 -1.940 25.453", "Si -5.772 -0.015 26.818", "Si -3.840 -3.898 28.154", "Si -7.703 -1.930 18.623", "Si -5.778 -5.783 19.990", "Si -5.777 -3.855 21.348", "Si -3.851 -7.715 22.710", "Si -3.851 -5.783 24.059", "Si -9.624 -9.644 25.441", "Si -9.628 -7.708 26.782", "Si -7.692 -11.562 28.184", "Si -3.853 -5.781 18.627", "Si -9.628 -9.635 19.987", "Si -9.626 -7.711 21.348", "Si -3.853 -0.014 22.715", "Si -7.700 -9.639 24.076", "Si -1.927 -1.936 25.447", "Si -5.771 -11.558 26.813", "Si -7.711 -3.880 28.159", "Si -3.853 -1.931 18.624", "Si -1.928 -5.782 19.990", "Si -1.927 -3.854 21.347", "Si -7.700 -7.716 22.708", "Si -7.699 -5.787 24.059", "Si -5.775 -9.639 25.438", "Si -5.774 -7.700 26.776", "Si -3.848 -11.559 28.185", "Si -7.703 -9.633 18.625", "Si -1.928 -1.931 19.985", "Si -1.927 -0.012 21.352", "Si -7.702 -3.855 22.710", "Si -7.700 -1.937 24.084", "Si -5.774 -5.781 25.418", "Si -5.777 -3.877 26.804", "Si -3.854 -7.708 28.141", "Si -3.853 -9.633 18.625", "Si -5.778 -1.932 19.985", "Si -5.777 -0.011 21.351", "Si -3.851 -3.853 22.709", "Si -3.853 -1.935 24.083", "Si -1.925 -5.791 25.415", "Si -1.925 -3.880 26.786", "Si -7.698 -7.691 28.130", "Si -3.821 -1.980 29.505", "Si -1.934 -5.823 30.924", "Si -1.909 -3.917 32.298", "Si -7.683 -7.721 33.750", "Si -7.556 -5.819 35.194", "Si -4.541 -9.292 37.461", "Si -7.693 -9.592 29.499", "Si -1.917 -1.983 30.904", "Si -5.797 -11.548 32.181", "Si -7.654 -3.951 33.646", "Si -7.706 -1.891 34.729", "Si -5.572 -5.743 36.731", "Si -7.701 -1.961 29.520", "Si -5.789 -5.808 30.888", "Si -5.759 -3.897 32.249", "Si -3.902 -7.666 33.705", "Si -3.774 -5.748 35.144", "Si -9.734 -9.652 36.361", "Si -3.855 -9.607 29.523", "Si -5.751 -1.994 30.839", "Si -9.588 -11.552 32.064", "Si -3.856 -3.906 33.642", "Si -3.890 -1.916 34.890", "Si -1.805 -5.220 36.412", "Si -3.851 -5.816 29.539", "Si -9.611 -9.563 30.857", "Si -9.631 -7.712 32.360", "Si -7.761 -11.578 33.510", "Si -7.727 -9.746 35.001", "Si -1.895 -1.677 36.113", "Si -7.717 -5.799 29.534", "Si -5.788 -9.595 30.881", "Si -5.801 -7.695 32.303", "Si -11.485 -11.555 33.375", "Si -3.860 -9.728 34.851", "Si -5.863 -1.856 36.206", "Si -10.910 -11.540 37.126", "Ti -4.506 -7.207 38.786", "Ti -10.301 -9.992 39.075", "Ti -1.630 -0.225 38.410", "Sc -7.281 -9.065 37.819", "Si -5.169 -9.625 39.740", "Si -9.669 -7.667 37.932", "Si -8.086 -11.390 38.861", "Ti -6.225 -5.614 41.401", "Ti -4.467 -8.285 41.780", "Ti -7.338 -10.121 41.072", "Ti -9.161 -7.411 40.583", "Si -3.687 -6.061 40.886", "Si -6.652 -7.742 40.056", "Si -9.890 -9.624 41.612", "Ti -6.254 -1.590 38.864", "Ti -4.613 -4.200 39.153", "Ti -7.609 -5.996 38.390", "Ti -1.553 -3.297 38.143", "Si -7.119 -3.899 39.762", "Si -3.773 -2.021 38.192", "Si -6.701 -3.696 37.414", "Si -2.469 -5.545 38.866", "Ti -4.275 -11.379 41.404", "Ti -6.366 -2.513 41.805", "Ti -1.614 -4.346 41.061", "Ti -3.336 -1.652 40.731", "Si -5.556 -0.271 40.883", "Si -0.802 -1.959 40.108", "Si -4.133 -3.870 41.650", "Si -5.743 -10.726 36.014", "Si -7.010 -7.975 42.406", "Ti -8.045 -3.945 44.085", "Ti -6.282 -6.627 44.467", "Ti -9.180 -8.440 43.772", "Ti -3.260 -5.756 43.396", "Si -8.810 -6.301 45.089", "Si -5.504 -4.400 43.545", "Si -8.441 -6.087 42.728", "Si -4.032 -7.978 44.312", "Ti -2.167 -2.267 46.764", "Ti -8.087 -4.963 47.143", "Ti -3.294 -6.777 46.453", "Ti -5.071 -4.096 46.066", "Si -2.927 -4.638 47.769", "Si -7.317 -2.733 46.227", "Si -2.536 -4.408 45.435", "Si -5.842 -6.317 47.004", "Ti -3.986 -0.603 49.420", "Ti -2.210 -3.308 49.803", "Ti -5.107 -5.106 49.156", "Ti -6.876 -2.433 48.762", "Si -4.719 -2.962 50.496", "Si -1.431 -1.074 48.911", "Si -4.356 -2.750 48.124", "Si -7.660 -4.657 49.681", "Ti -9.635 -10.484 52.133", "Ti -4.007 -1.614 52.528", "Ti -6.910 -3.435 51.829", "Ti -0.989 -0.756 51.433", "Si -6.541 -1.296 53.156", "Si -7.087 -10.945 51.591", "Si -6.147 -1.068 50.813", "Si -1.759 -2.974 52.371", "Si -4.125 -10.956 53.485", "Si -1.208 -2.208 42.432", "Ti -6.129 -9.708 44.076", "Ti -0.491 -0.846 44.478", "Ti -3.399 -2.665 43.774", "Ti -9.018 -11.523 43.392", "Si -3.029 -0.524 45.099", "Si -3.567 -10.167 43.532", "Si -2.627 -0.300 42.758", "Si -5.946 -2.202 44.326", "Ti -7.948 -8.040 46.760", "Ti -6.160 -10.734 47.150", "Ti -5.217 -1.000 46.459", "Ti -10.846 -9.867 46.058", "Si -8.704 -10.409 47.771", "Si -5.395 -8.509 46.223", "Si -8.310 -10.181 45.434", "Si -7.763 -0.539 47.009", "Ti -9.759 -6.379 49.420", "Ti -7.985 -9.081 49.804", "Ti -10.883 -10.881 49.159", "Ti -4.953 -8.206 48.759", "Si -10.495 -8.736 50.496", "Si -7.205 -6.850 48.909", "Si -10.135 -8.524 48.122", "Si -5.735 -10.430 49.682", "Ti -3.860 -4.710 52.133", "Ti -9.781 -7.388 52.528", "Ti -4.986 -9.209 51.829", "Ti -6.764 -6.531 51.433", "Si -4.616 -7.071 53.156", "Si -9.012 -5.170 51.591", "Si -4.223 -6.841 50.811", "Si -7.533 -8.748 52.371", "Si -6.050 -5.181 53.485"]}, "run_times": ["r²SCAN relaxation in our DFT code, 22 runs (243 to 244 atoms): 377 to 1,092 s each on 16 vCPUs (AMD EPYC, Intel Xeon).", "search of the dopant's sites with the learned potential PET-MAD (243 atoms): 1,785 s on 16 vCPUs (AMD EPYC).", "r²SCAN single point in our DFT code, 8 runs (2 to 243 atoms): 3 to 224 s each on 16 vCPUs (AMD EPYC).", "r²SCAN single point in our DFT code, 11 runs (243 to 486 atoms): 267 to 732 s each on 32 vCPUs (AMD EPYC).", "run in our DFT code that needed a larger machine (244 atoms): 556 s on 16 vCPUs (AMD EPYC).", "r²SCAN relaxation in our DFT code, 4 runs (244 to 486 atoms): 438 to 830 s each on 32 vCPUs (AMD EPYC).", "run in our DFT code that needed a larger machine (244 atoms): 843 s on 60 vCPUs (Intel Xeon).", "r²SCAN single point in our DFT code (244 atoms): 1,381 s on 60 vCPUs (Intel Xeon).", "HSE06 single point in our DFT code, 3 runs (243 atoms): 233 to 329 s each on 60 vCPUs (AMD EPYC, Intel Xeon).", "HSE06 single point in our DFT code, 3 runs (243 atoms): 135 to 143 s each on 32 vCPUs (AMD EPYC).", "r²SCAN band edges of a bulk crystal in our DFT code, 2 runs (2 atoms): 5 s each on 16 vCPUs (AMD EPYC).", "HSE06 band edges of a bulk crystal in our DFT code (2 atoms): 7 s on 16 vCPUs (AMD EPYC)."]}